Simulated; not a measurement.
{"formula": "KNdS2", "space_group": "R-3m", "property": "Bader charges", "method": {"name": "r²SCAN+rVV10, with Bader's analysis of the density", "program": "our DFT code", "known_error": "In our tests on ten compounds of lanthanides with 4f in the core, our DFT code's charge on the lanthanide was 0.03 to 0.08 e higher than VASP's, and no other element's differed by more."}, "notes": ["A Bader charge is not an oxidation state: in a salt it's usually smaller, and in an alloy it also counts how the atoms share the space.", "Our own script averages the atoms' charges, and gives any maximum of the density on a bond between two like atoms of a non-metal or metalloid to those atoms.", "The remaining notes are on the crystal's structure and ground state.", "Nd is calculated as trivalent, with its 4f electrons held in the core, so their moment and levels are left out. Its PAW file is pslibrary's, regenerated with an added f projector that was set by agreement with VASP.", "The gap in r²SCAN+rVV10 is usually too narrow, but the 4f levels that are left out, above all Pr's and Tb's, can really lie inside a wide gap, and make the real one narrower still."], "caution": "The crystal's structure or ground state is in some doubt; see the notes after the results.", "values": {"mean_charges_e": {"K": 0.81, "Nd": 1.96, "S": -1.38}, "mean_basin_volumes_Å3": {"K": 21.0, "Nd": 19.2, "S": 34.8}}, "structure": {"cell": {"a": 4.17, "c": 21.857}, "sites": [["K", "3a", 0, 0, 0], ["Nd", "3b", 0, 0, 0.5], ["S", "6c", 0, 0, 0.237]], "relaxed_in": "r²SCAN+rVV10", "starting_structure": "a measured one from the Crystallography Open Database"}, "ground_state": {"method": "r²SCAN+rVV10", "program": "our DFT code", "energy_above_hull_meV_per_atom": 0, "magnetic_order_without_4f_moments": "none"}, "notes_on_the_results": {"notes": ["The remaining notes are on the crystal's structure and ground state.", "Learned potentials relaxed some other structures of this formula and put them higher, and DFT didn't calculate them, so one may still be lower."]}, "run_times": {"this_property": ["Our DFT code, r²SCAN+rVV10 single point with Bader charges (4 atoms, 392 k-points): 10 s on 4 vCPUs (AMD EPYC)."]}}